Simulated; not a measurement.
{"formula": "Ti4Fe4Si7", "space_group": "I4/mmm", "property": "relaxed structure and formation energy", "method": {"name": "r²SCAN", "program": "dft", "known_error": "On magnetic metals in our tests, it missed measured formation enthalpies by 0.08 eV per atom and volumes by 2% on average. Its competing phases and elements may have used any of our builds. Put on one zero, their energies agreed within 0.13 meV per atom in nine of ten, but about one magnetic run in fifty ended in another state."}, "notes": ["A learned potential took the relaxation's first steps, and DFT finished it. No distortion of lower symmetry was looked for, except any that an order of spins or orbitals brings, so the crystal may be unstable against one.", "The hull is built from a list of measured and predicted phases of these elements, in the same method. Most of those were relaxed by a learned potential and then loosely by DFT, which in a few left the potential's cell as it was.", "In our tests the cohesive energies of 22 transition metals missed by 0.4 eV per atom on average, and a compound carries its elements' errors in proportion.", "The states at the Fermi level are averaged over about 0.1 eV.", "A label such as Ti1 counts that element's sites, in the structure's order.", "The formation energy is relative to ω-Ti (lower in r²SCAN than its usual form), ferromagnetic bcc Fe and diamond Si.", "Our list of phases has no other structure of this formula, so none was compared.", "r²SCAN puts the magnetic metals Cr, Fe and Co too low in energy beside many of their compounds, so one that has been made can seem unstable, most of all where that element is among its competing phases. In our tests, the formation energies of CoSb, Co₂P, Zr₂Co, HfCo₂, FeGe, FeSi and Cr₃Si lay about 0.1 to 0.2 eV per atom above measured ones, but those of Pt's alloys with Cr or Fe (CrPt₃, FePt, FePt₃ and Fe₃Pt) lay about as far below.", "r²SCAN can give a metal moments that are too large, or that the real one lacks, and can choose the wrong order."], "structure": {"cell": {"a": 12.672, "c": 4.828}, "sites": [["Ti", "8h", 0.3652, 0.3652, 0], ["Ti", "8i", 0.1916, 0, 0], ["Fe", "16k", 0.1499, 0.6499, 0.25], ["Si", "4e", 0, 0, 0.2499], ["Si", "8h", 0.2048, 0.2048, 0], ["Si", "8i", 0.4065, 0, 0], ["Si", "8j", 0.2095, 0.5, 0]], "relaxed_in": "r²SCAN", "before_relaxation": {"source": "a guess, made by putting other elements into a known structure and scaling its cell", "space_group": "I4/mmm", "cell": {"a": 12.547, "c": 4.933}, "sites": [["Ti", "8h", 0.3652, 0.3652, 0], ["Ti", "8i", 0.1901, 0, 0], ["Fe", "16k", 0.1485, 0.6485, 0.25], ["Si", "4e", 0, 0, 0.2511], ["Si", "8h", 0.2053, 0.2053, 0], ["Si", "8i", 0.4065, 0, 0], ["Si", "8j", 0.21, 0.5, 0]]}}, "values": {"formation_energy_eV_per_atom": -0.594, "energy_above_hull_meV_per_atom": 0, "cohesive_energy_eV_per_atom": 5.27, "band_gap_eV": 0.0, "states_at_fermi_level_per_eV_per_atom": 0.46, "unenhanced_sommerfeld_coefficient_mJ_per_K2_per_mol_of_atoms": 1.07, "density_g_per_cm3": 5.24, "volume_Å3_per_atom": 12.92, "magnetic_order": "antiferromagnetic", "kind_of_order_is_decided_in_this_method": true, "net_moment_μB_per_formula_unit": 0.0, "dimensions_of_bonding": 3, "is_polar": false, "nearest_neighbours_Å": {"Fe–Si": 2.31, "Si–Si": 2.37, "Ti–Si": 2.6}, "neighbours": {"Ti1 and Ti2": "7 Si at 2.60 to 2.87 Å, 4 Fe at 2.99 to 3.02 Å and 6 Ti (4 at 3.04 and 2 at 3.42 to 3.43 Å)", "Fe": "6 Si (2 at 2.31, 2 at 2.36 and 2 at 2.37 Å), 2 Fe at 2.41 Å and 4 Ti (2 at 2.99 and 2 at 3.02 Å) [distorted icosahedron]", "Si1": "2 Si at 2.41 Å (180° apart) and 8 Ti (4 at 2.70 and 4 at 2.71 Å)", "Si2": "4 Fe at 2.31 Å and 5 Ti (2 at 2.60, 2 at 2.72 and 1 at 2.87 Å)", "Si3": "4 Fe at 2.36 Å, 9 Si (1 at 2.37 and 8 at 2.83 to 2.94 Å) and 1 Ti at 2.72 Å", "Si4": "4 Fe at 2.37 Å, 4 Ti (2 at 2.61 and 2 at 2.72 Å) and 4 Si (2 at 2.83 and 2 at 2.91 Å) [distorted icosahedron]"}, "lowest_mixture_of_other_formulas": [{"formula": "TiFeSi2", "space_group": "Pbam", "share_of_atoms": 0.8, "formation_energy_eV_per_atom": -0.565, "structure_is_from": "the Materials Project"}, {"formula": "TiFeSi", "space_group": "P-62m", "share_of_atoms": 0.2, "formation_energy_eV_per_atom": -0.649, "structure_is_from": "the Materials Project"}], "energy_above_that_mixture_meV_per_atom": -13}, "run_times": {"relaxation_and_ground_state": ["The learned potential PET-OMat, first guess at the structure, which DFT may not use (30 atoms): 10 s on 4 vCPUs (Intel Xeon).", "r²SCAN single point (30 atoms, 24 k-points, spin-polarised): 39 s on 4 vCPUs (Intel Xeon).", "r²SCAN single point, 33 runs: from 14 s to 3.9 min (both of those: 30 atoms, 160 k-points, spin-polarised, light settings) on 16 vCPUs (Intel Xeon), summing to 50 min.", "r²SCAN relaxation, 2 runs (spin-polarised, 5 steps): 58 s (30 atoms, 160 k-points) and 2.0 min (60 atoms, 72 k-points) on 16 vCPUs (Intel Xeon).", "r²SCAN single point, 5 runs (spin-polarised, light settings): from 82 s to 11 min (both of those: 30 atoms, 160 k-points) on 16 vCPUs (Intel Xeon), summing to 22 min.", "r²SCAN single point, 2 runs (30 atoms, 160 k-points, spin-polarised, light settings): 4.7 to 8.9 min each on 32 vCPUs (Intel Xeon).", "r²SCAN single point, with its SCF unconverged (30 atoms, 160 k-points, spin-polarised, light settings): 16 min on 16 vCPUs (Intel Xeon).", "r²SCAN relaxation (30 atoms, 160 k-points, spin-polarised, 6 steps): 6.7 min on 16 vCPUs (Intel Xeon).", "r²SCAN single point with band energies (60 atoms, 112 k-points, bands at 56 k-points, spin-polarised): 2.7 min on 16 vCPUs (Intel Xeon).", "Together these used 34 vCPU-hours."]}}